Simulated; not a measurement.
{"property": "capture of carriers at a defect's level", "host": "β-Si₃N₄", "formula": "Si3N4", "space_group": "P6_3/m", "defect": "N on a site of Si", "symbol": "N_Si", "level": "(-3/-4)", "method": "Every value is calculated by DFT, and not measured, in our plane-wave PAW DFT code. Each is under its method's name: the screened hybrid HSE06; DD-r²SCAN, which is r²SCAN with a share of 1/ε∞ = 0.248 of unscreened exact exchange; the middle-range hybrid HISS; or plain r²SCAN, whose gap is too narrow. The cell has 168 sites, on r²SCAN's lattice, with one mean-value k-point and smooth cutoffs centred on 480 eV (HSE06 and HISS) and 510 eV (DD-r²SCAN and r²SCAN). Each charge's start came from a search of many sites, shapes and spins in r²SCAN and HSE06. HSE06 relaxed those starts. To find two states that a downhill path joins, one charge's structure is then given the other charge and relaxed. Each method relaxed both states at those spins, and followed each along the line through the minima, with closed shells kept unpolarised. Lower electronic states were searched for at both minima's structures, and not at the other points. The points take a looser SCF tolerance than the default, which moved a test's energy by under 0.2 meV. Where the carrier leaves its orbital on the defect, the difference of the two curves is extended as a straight line. Levels have Kumagai and Oba's correction (Phys. Rev. B 89, 195205), and count from that method's own band edges. The ions beyond the cell are added, as a second vibration that a point charge displaces, to the relaxation energies, Huang–Rhys factors, light, barriers and cross-sections. Cross-sections follow Alkauskas, Yan and Van de Walle (Phys. Rev. B 90, 075202), on each method's anharmonic curves. All take HSE06's electron–phonon coupling with the bands within 26 meV of the edge, uncorrected for the cell's charge, and a point charge's Sommerfeld factor at HSE06's harmonic mean mass. That analysis is by our own code. There is no spin–orbit coupling, dispersion term, vibrational entropy or narrowing of the gap by vibrations.", "lab_check": {"result": "This kind missed most of the marks that were set before it was compared with measurements. Only its levels passed. The figures are HSE06's, mostly for Si, Ge and GaN, and no gate oxide or silicon nitride was checked.", "levels": "Passed in HSE06 and DD-r²SCAN, and missed in the other two. 55 of 57 were found, and missed by 0.13 eV on average (10% of the gap), and by up to 0.67. DD-r²SCAN's missed by 0.13, HISS's by 0.18 and r²SCAN's by 0.28. Differences within a host missed by 0.14 eV, which is 90% of their mean size, though those over 0.2 eV had the right sign in 93% of pairs. The only three in oxides (Ga₂O₃ and ZnO) were all about 0.4 eV too shallow (34 to 71% of their depth). HSE06's gaps of GaN and AlN are 8% too narrow, and the other hybrids' 5 to 16% too wide. Oxides' gaps may be further off.", "relaxation_energies": "Missed. 20 were too large by 0.17 eV on average (53% of the measured mean), as an offset and not a factor, and the other hybrids' were larger still. In GaN about 0.07 eV of that comes from how the measured ones are defined. Changes within a host were good to 28%, and those over 0.1 eV had the right sign in 96% of pairs. Ten phonon energies were 37% too low, largely as they leave out the ions beyond the cell.", "light": "Missed. All 16 energies were too low, by 0.45 eV on average (17%; DD-r²SCAN's missed by 12% and HISS's by 11%) and by up to 1.3 in ZnO, though changes over 0.2 eV within a host all had the right sign. Ten widths in GaN were within 11% on average, but their order was unreliable.", "cross_sections": "Missed badly. 30 of 44 got a value. The 16 that release under three times their relaxation energy were off by a median factor of 10, and by up to 10⁵. The other 14 were off by a median factor of about 6,000, and by up to 10¹⁰ or more, nearly all too low, as were all 7 at attractive centres.", "barriers": "Missed. The cross-sections' own had a value for only 11, which missed by 0.02 eV on average, or as much as their size. Of the 16 classical barriers on the curves, 8 were under 0.1 eV, and the rest were 0.12 to 2.3 eV. So a high barrier or a small cross-section here doesn't show that the real capture is slow."}, "known_error": "A random sample, of 69 levels of 25 defects, was repeated in HSE06 in a cell about twice as large, at one k-point. In gaps over 2 eV the levels moved by 0.3% of the gap on average, the relaxation energies by 1.5% of their mean and the barriers by 5% of theirs. In narrower gaps those were 1.3%, 7% and 27%, the last mostly in a few cases. Cross-sections typically moved under twofold, but at worst by over 10⁵ (in Ge). By the later, fuller set of those repeats, about one in nine distances between the minima, and one in seven Huang–Rhys factors, moved by 10% or more. Searching 26 crossings in all coordinates changed their barriers by about 20% of their mean, and lowered 5 by over 0.1 eV. In a small cell, VASP's HSE06 repeated 172 sums of the two relaxation energies to 0.3% of their mean in the wider gaps, and to 0.5% in the narrower. In one more it ended in another electronic state, and was 55% higher. A barrier that rests on an extended curve is rough. Searching 47 defects again, with three times the random moves, found a state that was over 0.1 eV lower at 5 of their 154 stable charges (3%), all in oxides.", "definitions": "Q is the mass-weighted distance along the straight line from the higher charge's minimum (x = 0) to the lower's (x = 1). A charge's relaxation energy is its energy at the other's structure above its own minimum. Its phonon energy is from the cell's curvature along Q about that minimum, and its Huang–Rhys factor counts the phonons in its relaxation. A barrier on the curves is the least classical energy at which the two states meet, with the carrier at its band's edge. Tunnelling or a crossing off the line can make a real activation energy far lower, and a repulsive centre's field adds to it. Marcus's is (released − λ)²/4λ, for the mean relaxation energy λ, where the two are within twofold. A capture is inverted if it releases more than the final charge's relaxation energy. Light's energies are vertical ones, between the level and that band's edge. They're given where they lie in the gap and both charges keep the carrier on the defect, and don't show that it glows. A width is at half height, for a Gaussian. It takes one vibration along the line for all those in the cell, and so is narrower than they would give wherever soft and stiff ones both take part. A cross-section is for direct capture by many phonons alone, into one final structure, and is the coefficient over √(3kT/m), with the density-of-states mass. It leaves out capture through excited or hydrogen-like states, other vibrations, Auger capture and light, so a real one can be far larger. The carrier is taken to be in its band, though many oxides trap holes by themselves. A host's atom between the sites, with an empty site beside it, has sometimes just swung aside by about 1 Å, with its bonds whole. A small v is a vacancy.", "notes_with_values_in_HSE06_unless_they_name_another_method": ["Some of these results are doubtful; see the notes after them."], "band_gap_eV": {"HSE06": 5.77, "DD-r²SCAN": 6.95, "HISS": 6.62, "r²SCAN": 4.99}, "level_above_valence_band_eV": {"HSE06": 4.3, "DD-r²SCAN": 4.63, "HISS": 4.72, "r²SCAN": 3.52}, "distance_between_the_minima_u½Å": {"HSE06": 3.95, "DD-r²SCAN": 3.97, "HISS": 4.09, "r²SCAN": 3.79}, "longest_move_of_an_atom_Å": {"HSE06": 0.68, "DD-r²SCAN": 0.69, "HISS": 0.7, "r²SCAN": 0.66}, "part_of_each_relaxation_energy_from_ions_beyond_the_cell_eV": 0.21, "states": [{"charge": -3, "net_spin_μB": 0, "structure_in_HSE06": "One N lies between the sites, with 2 N at 1.47 to 1.50 Å and 1 Si at 1.82 Å. A 4-fold site of Si is empty, 1.48 Å from the N.", "relaxation_energy_eV": {"HSE06": 1.39, "DD-r²SCAN": 1.39, "HISS": 1.64, "r²SCAN": 1.01}, "phonon_energy_meV": {"HSE06": 60, "DD-r²SCAN": 59, "HISS": 66, "r²SCAN": 53}, "Huang_Rhys_factor": {"HSE06": 21.0, "DD-r²SCAN": 22.0, "HISS": 23.0, "r²SCAN": 17.0}}, {"charge": -4, "net_spin_μB": 1, "structure_in_HSE06": "One N lies between the sites, with 1 N at 1.37 Å and 2 Si at 1.77 to 1.86 Å. A 4-fold site of Si is empty, 1.89 Å from the N.", "relaxation_is_a_rough_one_from_an_extended_curve_in": "HSE06, DD-r²SCAN, HISS and r²SCAN", "relaxation_energy_eV": {"HSE06": 3.62, "DD-r²SCAN": 4.02, "HISS": 4.23, "r²SCAN": 3.43}, "phonon_energy_meV": {"HSE06": 54, "DD-r²SCAN": 55, "HISS": 55, "r²SCAN": 55}, "Huang_Rhys_factor": {"HSE06": 65.0, "DD-r²SCAN": 70.0, "HISS": 74.0, "r²SCAN": 60.0}}], "electron_capture": {"reaction": "N_Si(-3) + e⁻ → N_Si(-4)", "centre": "repulsive", "energy_released_eV": {"HSE06": 1.47, "DD-r²SCAN": 2.32, "HISS": 1.9, "r²SCAN": 1.47}, "absorbed_light_that_frees_the_carrier_eV": {"HSE06": 2.85, "DD-r²SCAN": 3.71, "HISS": 3.54, "r²SCAN": 2.48}, "doubts_on_the_cross_section": "The coupling along the line is very weak, as it is where symmetry forbids it, so other vibrations, or a band just past the edge, may carry the capture. A point charge overstates the repulsion of so heavy or weakly screened a carrier.", "direct_multiphonon_cross_section_at_300_K_cm²": {"HSE06": "under 1e-24", "DD-r²SCAN": "under 1e-24", "HISS": "under 1e-24", "r²SCAN": "under 1e-24"}, "in_HSE06": {"coupling_eV_per_u½Å": 0.0012, "coupling_taken_at": "N_Si(-4)", "Sommerfeld_factor_at_300_K": 1.1e-07}}, "hole_capture": {"reaction": "N_Si(-4) + h⁺ → N_Si(-3)", "centre": "attractive", "energy_released_eV": {"HSE06": 4.3, "DD-r²SCAN": 4.63, "HISS": 4.72, "r²SCAN": 3.52}, "barrier_on_the_curves_eV": {"HSE06": "not found, as the level stops moving", "DD-r²SCAN": "not found, as the level stops moving", "HISS": "not found, as the level stops moving", "r²SCAN": "not found, as the level stops moving"}, "emitted_light_eV": {"HSE06": 2.91, "DD-r²SCAN": 3.24, "HISS": 3.08, "r²SCAN": 2.51}, "its_width_at_0_K_eV": {"HSE06": 0.48, "DD-r²SCAN": 0.48, "HISS": 0.49, "r²SCAN": 0.45}, "no_cross_section": "The curves give none."}, "agreement_between_methods": {"the_level_lies": {"in the gap's upper half": "HSE06, DD-r²SCAN, HISS and r²SCAN"}, "the_electron's_capture_is": {"not inverted": "HSE06, DD-r²SCAN, HISS and r²SCAN"}, "the_hole's_capture_is": {"inverted": "HSE06, DD-r²SCAN, HISS and r²SCAN"}, "range_of_λ_among_the_hybrids_as_percent_of_its_mean": 16}, "atoms_in_HSE06": {"orbital_that_takes_the_carrier": "By Löwdin's projections at x = 0.5 and one k-point, which can make like atoms differ, it has 42% on N1 (mostly p), 27% on N3 (mostly p) and 10% on N2 (mostly p), and 1% on the half of the atoms that is furthest from the defect.", "bonds_and_near_distances_that_change_most_Å_from_-3_to_-4": ["N3–N1 1.496 → 2.389", "Si2–N1 2.314 → 1.772", "Si1–N6 1.823 → 2.023", "Si3–N3 1.705 → 1.590", "N2–N1 1.472 → 1.369", "Si1–N3 1.706 → 1.611"], "columns": "atom | place at x = 0, in Å from the defect's middle | move to x = 1, in Å | moments at x = 0 and 1, in μB | Bader charges likewise", "nearest_atoms": ["N1 | -0.60 0.37 -0.23 | 0.03 0.68 -0.01 | 0.00 0.48 | -0.67 -1.08", "N2 | 0.44 1.28 0.27 | 0.13 0.22 0.10 | 0.00 0.21 | -1.62 -1.43", "N3 | -1.03 -0.94 0.34 | -0.13 -0.26 -0.05 | 0.00 0.10 | -1.62 -2.24", "Si1 | -2.35 0.13 0.20 | 0.25 -0.03 -0.01 | 0.00 0.02 | 3.19 3.18", "N4 | 1.45 -0.99 1.86 | 0.02 0.05 -0.01 | 0.00 0.01 | -2.30 -2.30", "N5 | 1.45 -1.06 -1.39 | 0.01 0.10 0.01 | 0.00 0.00 | -2.31 -2.31", "Si2 | 0.40 2.22 -1.20 | -0.06 0.00 -0.02 | 0.00 0.03 | 3.17 3.21", "Si3 | -1.11 -2.64 0.22 | -0.10 -0.15 0.02 | 0.00 0.01 | 3.17 3.18", "N6 | -3.80 -0.98 0.23 | -0.03 0.03 0.00 | 0.00 0.00 | -2.38 -2.35"]}, "curves_in_HSE06": {"columns": "x | Q in u½Å | the cell's energy in eV above its own minimum, of N_Si(-3) | of N_Si(-4). Brackets mark a point that the curve leaves out, as one charge's electrons are changing their state there or before it, and a dash one that wasn't obtained.", "points": ["-0.44 | -1.73 | 2.658 | –", "-0.35 | -1.38 | 1.443 | –", "-0.25 | -0.98 | 0.616 | –", "-0.20 | -0.78 | 0.359 | (3.440)", "0.00 | 0.00 | 0.000 | (3.046)", "0.17 | 0.66 | 0.121 | 2.631", "0.33 | 1.32 | 0.332 | 1.831", "0.50 | 1.97 | 0.520 | 1.090", "0.67 | 2.63 | 0.681 | 0.518", "0.83 | 3.29 | 0.874 | 0.140", "1.00 | 3.95 | 1.182 | 0.000", "1.17 | 4.62 | 1.703 | 0.169", "1.32 | 5.20 | 2.377 | 0.618", "1.47 | 5.79 | 3.335 | 1.414", "1.62 | 6.40 | 4.628 | 2.608"]}, "host_crystal": {"primitive_cell_Å": ["0.0000 0.0000 -2.9061", "3.8027 -6.5865 0.0000", "-7.6055 0.0000 0.0000"], "supercell_matrix": [[0, 2, 1], [0, 1, -1], [-4, -1, 0]], "nearest_image_Å": 13.2, "means_over_directions_in_r²SCAN": {"optical_permittivity": 4.02, "static_permittivity": 7.75, "mean_longitudinal_optical_phonon_meV": 130}, "masses_of_one_band_and_valley_in_HSE06": {"electron": {"density_of_states": 0.71, "harmonic_mean": 0.47}, "hole": {"density_of_states": 1.0, "harmonic_mean": 0.96}}}, "notes_on_the_results": {"notes_with_values_in_HSE06_unless_they_name_another_method": ["This N_Si(-3) lies 0.63 eV above the lowest that was found at that charge, and so is metastable. The level between the two charges' lowest states is at 4.94 eV from the valence band's edge.", "At the other charge's structure N_Si(-3) has a lower electronic state than the one whose values are given: by 0.20 eV in HSE06 (net spin 0 μB), 0.38 eV in DD-r²SCAN (net spin 0 μB), 0.41 eV in HISS (net spin 0 μB) and 0.12 eV in r²SCAN (net spin 0 μB).", "N_Si(-4) is never the lowest charge (a negative U), by at least 0.11 eV: -3 and -5 are equal at 4.83 eV from the valence band's edge.", "The search for starts, in HSE06 or r²SCAN, met a state well under its own lowest N_Si(-4), at this charge or another, in which the host had rearranged further or another defect had formed. That state wasn't taken as a start.", "In HSE06, DD-r²SCAN, HISS and r²SCAN the charge correction of N_Si(-4) is large or fits poorly, so the level is less sure.", "In HSE06, DD-r²SCAN, HISS and r²SCAN the level stops moving along the line before it reaches the valence band. An excited state, which an extended curve may follow, or other motions could still take it there, so this doesn't show that holes are captured slowly.", "In HSE06, DD-r²SCAN, HISS and r²SCAN an atom moves by over 0.6 Å, so one straight vibration describes the change only roughly."]}, "run_times": ["HSE06 relaxation and search for lower electronic states in our DFT code (168 atoms): 17 s on one H100.", "HSE06 relaxation and search for lower electronic states in our DFT code, 3 runs (168 atoms): 20 to 27 s each on one H200.", "HSE06 in our DFT code: both charges' relaxations, the points of both curves, and the searches for lower electronic states (168 atoms): 153 s on one H100.", "HSE06 relaxation of the perfect supercell, and band edges in the primitive cell, in our DFT code (168 atoms): 27 s on one H200.", "HSE06 electron–phonon couplings with the band edges in our DFT code (168 atoms): 63 s on one H200.", "DD-r²SCAN in our DFT code: both charges' relaxations, the points of both curves, and the searches for lower electronic states (168 atoms): 154 s on one H200.", "DD-r²SCAN relaxation of the perfect supercell, and band edges in the primitive cell, in our DFT code (168 atoms): 17 s on one H200.", "HISS in our DFT code: both charges' relaxations, the points of both curves, and the searches for lower electronic states (168 atoms): 182 s on one H200.", "HISS relaxation of the perfect supercell, and band edges in the primitive cell, in our DFT code (168 atoms): 37 s on one H200.", "r²SCAN in our DFT code: both charges' relaxations, the points of both curves, and the searches for lower electronic states (168 atoms): 670 s on 32 vCPUs (AMD EPYC).", "r²SCAN relaxation of the perfect supercell, and band edges in the primitive cell, in our DFT code (168 atoms): 12 s on 32 vCPUs (AMD EPYC)."]}